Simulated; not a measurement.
{"formula": "BaPdZnSn2", "space_group": "P4/nmm", "property": "plasma frequency and Fermi velocity", "method": {"name": "r²SCAN", "program": "The DFT code and BoltzTraP2 26.3.1", "known_error": "In our tests on 28 metals, its plasma frequencies missed the measured ones by 13% in the median and were mostly too high, most of all in the magnets Fe and FeSn, at 1.7 and 2.6 times the measured."}, "notes": ["BoltzTraP2 interpolated the bands from 544 irreducible k-points. The sums over the Fermi surface are at 300 K, without spin–orbit coupling. The plasma frequency is Drude's, unscreened. All electrons are taken to have one mean free path λ, which isn't calculated. Correlations that make electrons heavier are left out."], "structure": {"origin_choice": 2, "cell": {"a": 4.718, "c": 11.216}, "sites": [["Ba", "2c", 0.25, 0.25, 0.2463], ["Pd", "2c", 0.25, 0.25, 0.6224], ["Zn", "2a", 0.75, 0.25, 0], ["Sn", "2b", 0.75, 0.25, 0.5], ["Sn", "2c", 0.25, 0.25, 0.8646]], "relaxed_in": "r²SCAN", "starting_structure": "a calculated one from the Open Quantum Materials Database"}, "values": {"plasma_frequency_eV": 4.61, "rms_fermi_velocity_1e5_m_per_s": 7.02, "resistivity_times_mean_free_path_1e-16_ohm_m2": 16.9, "lowest_plasma_frequency_eV": 3.19, "highest_plasma_frequency_eV": 5.17, "resistivity_times_mean_free_path_along_best_axis_1e-16_ohm_m2": 13.3, "resistivity_times_mean_free_path_along_worst_axis_1e-16_ohm_m2": 36.7}, "ground_state": {"method": "r²SCAN", "program": "dft", "energy_above_hull_meV_per_atom": 31, "magnetic_order": "none"}, "notes_on_the_results": {"notes": ["The plasma frequency is 5.17 eV in the ab plane and 3.19 along c, with a root mean square of 4.61. On their own k-mesh, these sums have 0.41 states per eV and atom at the Fermi level.", "The resistivity times λ is 13.3 × 10⁻¹⁶ Ω m² in the ab plane and 36.7 along c, with a harmonic mean of 16.9."]}, "run_times": {"this_property": ["r²SCAN single point with band energies (10 atoms, 196 k-points, bands at 40 k-points): 19 s on 4 vCPUs (AMD EPYC).", "r²SCAN single point with band energies, 6 runs (10 atoms, 196 k-points): from 9 s (bands at 92 k-points) to 18 s (bands at 544 k-points) on 16 vCPUs (AMD EPYC), summing to 89 s.", "BoltzTraP2, band interpolation and Boltzmann transport, 4 runs (10 atoms, 5 bands): from 4 s (40 irreducible k-points) to 7 s (216 irreducible k-points) on 4 vCPUs (Intel Xeon), summing to 22 s.", "Together these used 26 vCPU-minutes."]}}